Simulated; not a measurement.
{"formula": "Ba4In6Bi7", "space_group": "Im-3m", "property": "optical response and colour of a metal", "method": {"name": "r²SCAN+rVV10", "program": "dft", "known_error": "In our tests on 21 metals, its reflectance near 633 nm missed the measured one by 4 percentage points in the median, but by 19 to 28 in copper, TiN and AuAl₂, and in an earlier test by 38 in VN."}, "notes": ["The spectrum is that of independent particles, without local fields or spin–orbit coupling. The free electrons' damping isn't calculated, but taken as 0.1 eV. The transitions between bands are smeared by 0.1 eV, and their lifetimes, which would smooth peaks and dips, are left out.", "A reflectance is a flat surface's at normal incidence, and the colour is that of its mirror reflection in daylight. They and ε are means over polarisations. The film is free-standing and has that mean ε, and the sunlight is AM1.5G. The sphere is far smaller than the wavelength, and a value for a range is a mean over photon energy.", "The lowest plasmon is taken as the first energy at which ε₁ rises through zero with an ε₂ under 2, or under 5 if that zero is sharp. The strongest peak of energy loss can lie far higher. Over 8 eV ε₁ often grazes zero, so the plasmon can be many eV wide, and another zero could have counted. Its energy hasn't been tested against measurement."], "values": {"unscreened_plasma_energy_of_free_electrons_eV": 2.97, "lowest_plasmon_eV": 10.63, "interband_onset_eV": null, "reflectance_percent": {"450 nm": 60, "550 nm": 60, "633 nm": 59, "650 nm": 59}, "permittivity_at_633_nm": {"ε1": -3.7, "ε2": 22}, "interband_ε2": {"0.5 eV": 80, "0.75 eV": 69, "1 eV": 50, "1.25 eV": 37, "1.5 eV": 28, "2 eV": 22, "3 eV": 15, "5 eV": 4.0}, "plasmonic_quality_−ε1/ε2_at_633_nm": 0.17, "colour_CIELAB": {"L*": 82, "a*": -1, "b*": 0, "C*": 1}, "sunlight_absorbed_by_an_opaque_piece_percent": 36, "daylight_through_a_10_nm_film_percent": 20, "absorption_of_a_small_sphere_in_water_um2_per_um3": {"400 to 700 nm": 14, "700 to 1350 nm": 4.6}, "mean_interband_ε2_from_800_to_2500_nm": 51}, "structure": {"cell": {"a": 10.429}, "sites": [["Ba", "8c", 0.25, 0.25, 0.25], ["In", "12e", 0.3218, 0, 0], ["Bi", "2a", 0, 0, 0], ["Bi", "12d", 0.25, 0, 0.5]], "relaxed_in": "r²SCAN+rVV10", "starting_structure": "a calculated one from the Alexandria database"}, "ground_state": {"method": "r²SCAN+rVV10", "program": "dft", "energy_above_hull_meV_per_atom": 54, "magnetic_order": "none"}, "notes_on_the_results": {"notes": ["The mean ε₁ first rises through zero at 0.27 eV, but with an ε₂ of 119 that is too damped to count as a plasmon. The lowest zero that is sharp, or has little loss, is the plasmon at 10.63 eV.", "The mean ε₂ of the transitions between bands is already over 1 at 0.3 eV, the lowest energy that is looked at, so no onset is given. A clear window, in which it stays under 1 just above the plasmon, is looked for only where the plasmon lies under 5 eV.", "The absorption of a small sphere of it in water has no strong, clear peak between 0.5 and 5 eV, but rises to 133 μm² per μm³ by 5 eV. The sphere's plasmon needs ε₁ near −3.5 and a small ε₂."]}, "run_times": {"this_property": ["r²SCAN+rVV10 single point with independent-particle optics (17 atoms, 5×5×5 k-mesh, 284 bands, k·p interpolation between the k-points): 3.4 min on 4 vCPUs (Intel Xeon)."]}}